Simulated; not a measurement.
{"formula": "NbVO4", "space_group": "C2/c", "property": "Bader charges", "method": {"name": "r²SCAN+U (U = 1 eV on V), with Bader's analysis of the density", "program": "our DFT code", "known_error": "In our tests on over 100 crystals, our DFT code's and VASP's mean charges of an element differed by 0.01 e in the median, and by about 0.3 e at most, in perchlorates, where our DFT code's match a calculation with all the electrons."}, "notes": ["Sites are numbered by element in the order of the structure's list, and are given only where an element's atoms differ by 0.05 e or more.", "A Bader charge is not an oxidation state: in a salt it's usually smaller, and in an alloy it also counts how the atoms share the space.", "Our own script averages the atoms' charges, and gives any maximum of the density on a bond between two like atoms of a non-metal or metalloid to those atoms.", "The remaining notes are on the crystal's structure and ground state.", "In our tests on oxides, the gap in r²SCAN with a U missed measured ones by 0.5 eV on average, and was about as often too wide as too narrow.", "r²SCAN+U can choose the wrong magnetic order, or give one to a crystal that really has none."], "caution": "The crystal's structure or ground state is in some doubt; see the notes after the results.", "values": {"mean_charges_e": {"Nb": 2.87, "V": 1.99, "O": -1.21}, "charges_of_unlike_sites_e": {"O1": -1.19, "O2": -1.24}, "mean_basin_volumes_Å3": {"Nb": 8.9, "V": 7.9, "O": 11.1}}, "structure": {"cell": {"a": 6.596, "b": 10.305, "c": 4.872, "beta": 132.5}, "sites": [["Nb", "4e", 0, 0.1314, 0.25], ["V", "4e", 0, 0.5975, 0.25], ["O", "8f", 0.199, 0.2905, 0.6786], ["O", "8f", 0.2384, 0.0357, 0.7364]], "relaxed_in": "r²SCAN+U (U = 1 eV on V)", "starting_structure": "a calculated one from the Materials Project"}, "ground_state": {"method": "r²SCAN+U", "program": "our DFT code", "energy_above_hull_meV_per_atom": 78, "magnetic_order": "antiferromagnetic"}, "notes_on_the_results": {"notes": ["The remaining notes are on the crystal's structure and ground state.", "The crystal lies 78 meV per atom above another structure of this formula, one from OQMD in space group C2/m."]}, "run_times": {"this_property": ["Our DFT code, r²SCAN+U single point with Bader charges (24 atoms, 180 k-points, spin-polarised): 50 s on 16 vCPUs (AMD EPYC)."]}}